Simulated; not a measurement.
{"formula": "BaSr(SeO3)2", "space_group": "R-3", "property": "phonon spectrum", "method": {"name": "harmonic phonons by finite displacements in r²SCAN", "program": "Our DFT code for the forces and phonopy 4.13 for the interpolation, with our own scripts for the force constants and sums", "known_error": "In our tests of r²SCAN, 11 of 136 crystals with a measured structure had an imaginary mode, and in 7 crystals whose lowest mode was at 20i to 73i cm⁻¹, VASP's lay within 9 cm⁻¹ of it."}, "notes": ["The force constants are from frozen waves at 4 distinct wavevectors, on a superlattice that is at least 11 Å across.", "The LO–TO splitting is from Born charges and ε∞ found by perturbation theory in our DFT code with r²SCAN.", "The optical frequencies at Γ are without the shift of the longitudinal modes.", "The zone's boundary is listed only where a wave doubles the cell.", "The dispersion's lines are in the reciprocal axes of the conventional cell, and run from Γ up to the wave that doubles the primitive cell. A point with * is interpolated, which is least sure for the lowest branches, and can make a real mode imaginary. At ζ = 0 the longitudinal modes have their shift for that direction.", "A negative frequency is an imaginary one.", "Wavevectors q are in the reciprocal axes of the conventional cell.", "The remaining notes are on the crystal's structure and ground state.", "The gap in r²SCAN is typically 20 to 30% too narrow, by our tests."], "caution": "Some of these results are doubtful; see the notes after them.", "structure": {"cell": {"a": 5.862, "c": 18.12}, "sites": [["Ba", "3a", 0, 0, 0], ["Sr", "3b", 0, 0, 0.5], ["Se", "6c", 0, 0, 0.2084], ["O", "18f", 0.034, 0.2795, 0.2475]], "relaxed_in": "r²SCAN", "starting_structure": "a calculated one from the Alexandria database"}, "values": {"has_imaginary_modes": true, "most_imaginary_frequency_cm-1": -20, "most_imaginary_at": "q = (0, 1/2, 1)", "highest_frequency_cm-1": 809, "optical_frequencies_at_gamma_cm-1": [71, 77, 77, 110, 121, 121, 124, 127, 127, 171, 188, 188, 204, 204, 204, 367, 367, 372, 372, 430, 452, 706, 706, 727, 727, 789, 794], "highest_longitudinal_frequency_at_gamma_cm-1": 809, "frequencies_at_zone_boundary_cm-1": {"q = (0, 1/2, 1)": [-20, 57, 60, 60, 74, 79, 93, 95, 111, 129, 134, 154, 168, 186, 195, 197, 212, 221, 364, 372, 376, 388, 436, 436, 718, 719, 728, 768, 793, 804], "q = (0, 0, 3/2)": [50, 50, 61, 61, 76, 81, 112, 112, 112, 129, 138, 138, 171, 171, 188, 197, 214, 214, 368, 368, 370, 370, 458, 466, 715, 715, 718, 718, 790, 809], "q = (1/2, 0, 1/2)": [55, 63, 65, 73, 78, 87, 88, 95, 103, 120, 122, 144, 171, 191, 196, 199, 204, 217, 366, 367, 384, 385, 433, 438, 718, 725, 747, 763, 794, 798]}, "dispersion_cm-1": {"(ζ, 0, 0)": {"ζ = 0": [0, 0, 0, 71, 77, 95, 110, 121, 121, 124, 127, 132, 171, 188, 188, 203, 204, 246, 367, 372, 372, 380, 430, 452, 706, 727, 727, 789, 794, 802], "ζ = 3/4*": [34, 46, 63, 71, 75, 90, 99, 103, 111, 123, 128, 142, 176, 185, 191, 193, 208, 230, 364, 371, 376, 377, 440, 451, 717, 720, 733, 749, 789, 805], "ζ = 3/2": [-20, 57, 60, 60, 74, 79, 93, 95, 111, 129, 134, 154, 168, 186, 195, 197, 212, 221, 364, 372, 376, 388, 436, 436, 718, 719, 728, 768, 793, 804]}, "(ζ, ζ, 0)": {"ζ = 0": [0, 0, 0, 71, 77, 95, 110, 121, 121, 124, 127, 132, 171, 188, 188, 203, 204, 246, 367, 372, 372, 380, 430, 452, 706, 727, 727, 789, 794, 802], "ζ = 1/3*": [38, 51, 67, 72, 78, 79, 93, 101, 106, 127, 143, 146, 172, 177, 196, 199, 205, 209, 365, 367, 383, 388, 435, 435, 714, 731, 739, 762, 795, 799], "ζ = 1/2": [-20, 57, 60, 60, 74, 79, 93, 95, 111, 129, 134, 154, 168, 186, 195, 197, 212, 221, 364, 372, 376, 388, 436, 436, 718, 719, 728, 768, 793, 804]}, "(0, 0, ζ)": {"ζ = 0": [0, 0, 0, 77, 77, 110, 110, 121, 121, 125, 127, 127, 188, 188, 191, 203, 203, 204, 367, 367, 372, 372, 452, 471, 706, 706, 727, 727, 789, 809], "ζ = 3/4*": [30, 30, 43, 72, 72, 101, 112, 115, 115, 126, 133, 133, 178, 178, 189, 201, 210, 210, 368, 368, 371, 371, 455, 469, 709, 709, 724, 724, 790, 809], "ζ = 3/2": [50, 50, 61, 61, 76, 81, 112, 112, 112, 129, 138, 138, 171, 171, 188, 197, 214, 214, 368, 368, 370, 370, 458, 466, 715, 715, 718, 718, 790, 809]}}, "density_of_states": {"bin_width_cm-1": 50, "percent_of_modes": [5, 19, 15, 13, 8, 0, 0, 13, 6, 1, 0, 0, 0, 0, 10, 7, 2], "percent_imaginary": 0.1}, "mean_frequency_cm-1": null, "zero_point_energy_meV_per_atom": null, "vibrational_entropy_J_per_K_mol_atoms": null, "isochoric_heat_capacity_J_per_K_mol_atoms": null}, "ground_state": {"method": "r²SCAN", "program": "our DFT code", "energy_above_hull_meV_per_atom": 95, "magnetic_order": "none"}, "notes_on_the_results": {"notes": ["There are imaginary modes at 1 of the 4 wavevectors that were calculated. The lowest calculated mode is 20i cm⁻¹ at q = (0, 1/2, 1). It has 46% of its kinetic energy on Ba, 25% on Sr and 23% on O. So the crystal would probably distort at 0 K, unless zero-point motion prevents it. Heat can make such a structure stable, which harmonic phonons can't show.", "The sums over the modes don't count as values, since they need every mode to be real. With every imaginary mode taken as a real one of the same size, the sums over the zone give a mean frequency of 305 cm⁻¹, a zero-point energy of 56.8 meV per atom, and at 298 K an entropy of 27.8 and a heat capacity of 20.0 J/(K·mol of atoms). The lowest gap in the spectrum runs from 157 to 168 cm⁻¹."]}, "run_times": {"this_property": ["Our DFT code, r²SCAN single point, 51 runs: from 5 s (10 atoms, 4×4×4 k-mesh) to 29 s (20 atoms, 32 k-points) on 4 vCPUs (AMD EPYC), summing to 17 min.", "Our DFT code, r²SCAN DFPT permittivity and Born charges with their ground state (10 atoms, 4×4×4 k-mesh, further k-points of its own for the field's response): 11 s on 16 vCPUs (AMD EPYC).", "phonopy, phonon spectrum and thermal properties from given force constants (10 atoms): 4 s on 4 vCPUs (AMD EPYC).", "phonopy, phonon density of states from given force constants (10 atoms): 3 s on 4 vCPUs (AMD EPYC).", "phonopy, phonon dispersion from given force constants (10 atoms): 2 s on 4 vCPUs (AMD EPYC).", "Together these used 73 vCPU-minutes."]}}